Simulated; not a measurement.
{"formula": "Ag2Ni2O5", "space_group": "Fmmm", "property": "Bader charges", "method": {"name": "r²SCAN+U (U = 2.4 eV on Ni), with Bader's analysis of the density", "program": "our DFT code", "known_error": "In our tests on over 100 crystals, our DFT code's and VASP's mean charges of an element differed by 0.01 e in the median, and by about 0.3 e at most, in perchlorates, where our DFT code's match a calculation with all the electrons."}, "notes": ["Sites are numbered by element in the order of the structure's list, and are given only where an element's atoms differ by 0.05 e or more.", "A Bader charge is not an oxidation state: in a salt it's usually smaller, and in an alloy it also counts how the atoms share the space.", "Our own script averages the atoms' charges, and gives any maximum of the density on a bond between two like atoms of a non-metal or metalloid to those atoms.", "Electrons between the atoms, as in an electride, count as an atom's unless the density has a maximum there.", "The remaining notes are on the crystal's structure and ground state.", "r²SCAN+U can choose the wrong magnetic order, or give one to a crystal that really has none."], "caution": "The crystal's structure or ground state is in some doubt; see the notes after the results.", "values": {"mean_charges_e": {"Ag": 0.92, "Ni": 1.4, "O": -0.93}, "charges_of_unlike_sites_e": {"O1": -1.01, "O2": -0.91}, "mean_basin_volumes_Å3": {"Ag": 14.5, "Ni": 8.5, "O": 10.7}}, "structure": {"cell": {"a": 5.429, "b": 6.994, "c": 10.455}, "sites": [["Ag", "8i", 0, 0, 0.2268], ["Ni", "8e", 0.25, 0.25, 0], ["O", "4a", 0, 0, 0], ["O", "16m", 0, 0.2077, 0.3755]], "relaxed_in": "r²SCAN+U (U = 2.4 eV on Ni)", "starting_structure": "a calculated one from the Alexandria database"}, "ground_state": {"method": "r²SCAN+U", "program": "our DFT code", "energy_above_hull_meV_per_atom": 229, "magnetic_order": "antiferromagnetic"}, "notes_on_the_results": {"notes": ["The remaining notes are on the crystal's structure and ground state.", "Against the structure on which the magnetic orders were first compared, the lowest one's relaxation strains the crystal by up to 1.2%.", "The crystal comes out as a metal with its U, which suits insulators: a U favours moments, and an order of charges or orbitals that would open a gap can be missed."]}, "run_times": {"this_property": ["Our DFT code, r²SCAN+U single point with Bader charges (18 atoms, 576 k-points, spin-polarised): 69 s on 16 vCPUs (Intel Xeon)."]}}